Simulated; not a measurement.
{"formula": "CuGeO3", "space_group": "P2_1/c", "property": "Raman spectrum", "method": {"name": "harmonic modes at Γ, from force constants by displacements in r²SCAN", "program": "The DFT code, with our own scripts for the modes and their symmetries", "known_error": "In our tests on 11 magnets with a gap, ten of them with a U, half of 62 measured Raman lines were met within 1.2%, and nine in ten within 3.8%."}, "notes": ["Only a few kinds of bond are examined in naming a mode's motion, so it may also stretch others.", "At third order the DFT code takes a magnet only in a GGA without a U, whose gap is usually far too narrow, and the response may then be several times too large.", "Scattering by magnons is left out.", "The remaining notes are on the crystal's structure and ground state.", "A real form can lie above another if it is made at high pressure or temperature. DFT can also misrank two forms, as r²SCAN puts rutile above anatase, and hcp Co above bcc.", "r²SCAN can choose the wrong magnetic order, or give one to a crystal that really has none."], "caution": "The crystal's structure or ground state is in some doubt; see the notes after the results.", "values": {"lines_allowed_by_symmetry": 24, "strongest_line_cm-1": null, "strongest_line_percent_of_area": null, "strongest_line_efficiency_1e-9_per_cm_per_sr": null, "total_efficiency_1e-9_per_cm_per_sr": null, "lines": [{"frequency_cm-1": 142, "symmetry": "Ag", "kinetic_energy_and_motion": "Ge 68%, O 32%"}, {"frequency_cm-1": 162, "symmetry": "Ag", "kinetic_energy_and_motion": "Ge 65%, O 35%"}, {"frequency_cm-1": 179, "symmetry": "Ag", "kinetic_energy_and_motion": "Ge 67%, O 33%"}, {"frequency_cm-1": 196, "symmetry": "Bg", "kinetic_energy_and_motion": "Ge 62%, O 38%"}, {"frequency_cm-1": 241, "symmetry": "Ag", "kinetic_energy_and_motion": "Ge 53%, O 47%"}, {"frequency_cm-1": 253, "symmetry": "Bg", "kinetic_energy_and_motion": "O 56%, Ge 44%"}, {"frequency_cm-1": 285, "symmetry": "Bg", "kinetic_energy_and_motion": "O 95%"}, {"frequency_cm-1": 293, "symmetry": "Ag", "kinetic_energy_and_motion": "O 98%"}, {"frequency_cm-1": 299, "symmetry": "Bg", "kinetic_energy_and_motion": "Ge 71%, O 29%"}, {"frequency_cm-1": 379, "symmetry": "Ag", "kinetic_energy_and_motion": "O 89%"}, {"frequency_cm-1": 383, "symmetry": "Bg", "kinetic_energy_and_motion": "O 56%, Ge 44%"}, {"frequency_cm-1": 400, "symmetry": "Bg", "kinetic_energy_and_motion": "O 66%, Ge 34%"}, {"frequency_cm-1": 479, "symmetry": "Ag", "kinetic_energy_and_motion": "O 98%; stretches Cu–O"}, {"frequency_cm-1": 487, "symmetry": "Bg", "kinetic_energy_and_motion": "O 96%; stretches Ge–O and Cu–O"}, {"frequency_cm-1": 511, "symmetry": "Bg", "kinetic_energy_and_motion": "O 95%; stretches Ge–O"}, {"frequency_cm-1": 538, "symmetry": "Ag", "kinetic_energy_and_motion": "O 92%; stretches Cu–O and Ge–O"}, {"frequency_cm-1": 540, "symmetry": "Bg", "kinetic_energy_and_motion": "O 88%; stretches Cu–O and Ge–O"}, {"frequency_cm-1": 580, "symmetry": "Ag", "kinetic_energy_and_motion": "O 97%; stretches Cu–O"}, {"frequency_cm-1": 615, "symmetry": "Bg", "kinetic_energy_and_motion": "O 90%; stretches Cu–O"}, {"frequency_cm-1": 635, "symmetry": "Ag", "kinetic_energy_and_motion": "O 93%; stretches Ge–O"}, {"frequency_cm-1": 667, "symmetry": "Ag", "kinetic_energy_and_motion": "O 91%; stretches Ge–O"}, {"frequency_cm-1": 751, "symmetry": "Bg", "kinetic_energy_and_motion": "O 100%; stretches Ge–O"}, {"frequency_cm-1": 751, "symmetry": "Ag", "kinetic_energy_and_motion": "O 94%; stretches Ge–O"}, {"frequency_cm-1": 756, "symmetry": "Bg", "kinetic_energy_and_motion": "O 91%; stretches Ge–O"}], "optical_modes_by_where_symmetry_allows_them": {"Raman": "12Ag + 12Bg", "infrared": "17Au + 16Bu"}}, "structure": {"cell": {"a": 4.854, "b": 6.745, "c": 6.254, "beta": 93.64}, "sites": [["Cu", "2a", 0, 0, 0], ["Cu", "2c", 0, 0, 0.5], ["Ge", "4e", 0.4966, 0.2026, 0.2534], ["O", "4e", 0.1517, 0.1133, 0.2541], ["O", "4e", 0.3286, 0.697, 0.5004], ["O", "4e", 0.3421, 0.0449, 0.6837]], "relaxed_in": "r²SCAN", "starting_structure": "a calculated one from the Materials Project"}, "ground_state": {"method": "r²SCAN", "program": "dft", "energy_above_hull_meV_per_atom": 80, "magnetic_order": "antiferromagnetic", "kind_of_order_is_decided_in_this_method": false}, "notes_on_the_results": {"notes": ["The run for the Raman lines' strengths gave no result.", "A separate calculation of its harmonic spectrum, by frozen waves, found no imaginary mode at its own wavevectors.", "The remaining notes are on the crystal's structure and ground state.", "Another structure of this formula, a measured one (COD 1539510) in space group Pmma, lies 44 meV per atom below the crystal.", "The magnetic order is undecided, since the lowest states are too close to rank with confidence.", "Without a U, the gap in r²SCAN of a compound with moments on an open d shell can be several times too narrow."]}, "run_times": {"this_property": ["r²SCAN finite-difference Γ-point phonons with their ground state (40 atoms, 60 k-points, spin-polarised): 96 min on 16 vCPUs (AMD EPYC).", "PBEsol single point (40 atoms, 24 k-points, spin-polarised): 27 s on 4 vCPUs (AMD EPYC).", "PBEsol DFPT Raman tensors and χ⁽²⁾ with their ground state, stopped by an error (40 atoms, 48 k-points, spin-polarised): 18 min on 16 vCPUs (AMD EPYC).", "Together these used 31 vCPU-hours."]}}